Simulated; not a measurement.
{"formula": "Ba3TeSe2", "space_group": "P-3m1", "property": "relaxed structure and formation energy", "method": {"name": "r²SCAN+rVV10", "program": "dft", "known_error": "On compounds with a large volume per atom in our tests, it missed measured formation enthalpies by 0.06 eV per atom and volumes by 1.7% on average. Its competing phases and elements may have used any of our builds. Put on one zero, their energies agreed within 0.13 meV per atom in nine of ten, but about one magnetic run in fifty ended in another state."}, "notes": ["A learned potential took the relaxation's first steps, and DFT finished it. No distortion of lower symmetry was looked for, except any that an order of spins or orbitals brings, so the crystal may be unstable against one.", "The values with spin–orbit coupling rest on a further run, with no atom moved. All the others leave it out.", "The hull is built from a list of measured and predicted phases of these elements, in the same method. Most of those were relaxed by a learned potential and then loosely by DFT, which in a few left the potential's cell as it was.", "A label such as Ba1 counts that element's sites, in the structure's order.", "The formation energy is relative to bcc Ba, trigonal Te and trigonal Se.", "Our list of phases has no other structure of this formula, so none was compared.", "The gap in r²SCAN+rVV10 is typically 20 to 30% too narrow, by our tests.", "With spin–orbit coupling a gap in r²SCAN+rVV10 is usually too narrow, so it needn't be nearer the real one than the gap without."], "structure": {"cell": {"a": 4.763, "c": 11.7}, "sites": [["Ba", "1a", 0, 0, 0], ["Ba", "2d", "1/3", "2/3", 0.3199], ["Te", "1b", 0, 0, 0.5], ["Se", "2d", "1/3", "2/3", 0.8399]], "relaxed_in": "r²SCAN+rVV10", "before_relaxation": {"source": "a calculated one from the Open Quantum Materials Database", "space_group": "P-3m1", "cell": {"a": 4.804, "c": 11.815}, "sites": [["Ba", "1a", 0, 0, 0], ["Ba", "2d", "1/3", "2/3", 0.3203], ["Te", "1b", 0, 0, 0.5], ["Se", "2d", "1/3", "2/3", 0.8396]]}}, "values": {"formation_energy_eV_per_atom": -2.29, "energy_above_hull_meV_per_atom": 11, "cohesive_energy_eV_per_atom": 4.72, "band_gap_eV": 1.97, "gap_is_direct": false, "least_direct_gap_eV": 2.27, "density_g_per_cm3": 5.04, "volume_Å3_per_atom": 38.31, "magnetic_order": "none", "formation_energy_with_spin_orbit_eV_per_atom": -2.288, "band_gap_with_spin_orbit_eV": 1.75, "least_direct_gap_with_spin_orbit_eV": 2.11, "dimensions_of_bonding": 3, "is_polar": false, "nearest_neighbours_Å": {"Ba–Se": 3.33, "Ba–Te": 3.46}, "neighbours": {"Ba1": "6 Se at 3.33 Å [BaSe₆ octahedron]", "Ba2": "3 Se at 3.33 Å and 3 Te at 3.46 Å [BaSe₃Te₃ octahedron]", "Te": "6 Ba at 3.46 Å", "Se": "6 Ba at 3.33 Å"}, "lowest_mixture_of_other_formulas": [{"formula": "BaSe", "space_group": "Fm-3m", "share_of_atoms": 0.667, "formation_energy_eV_per_atom": -2.395, "structure_is_from": "the Materials Project"}, {"formula": "BaTe", "space_group": "Fm-3m", "share_of_atoms": 0.333, "formation_energy_eV_per_atom": -2.114, "structure_is_from": "the Materials Project"}], "energy_above_that_mixture_meV_per_atom": 11}, "notes_on_the_results": {"notes": ["Through its 6 Se, Ba1 shares edges with 12 Ba, and corners with 6 Ba (Ba–Se–Ba 180°). Through its 3 Te and 3 Se, Ba2 shares edges with 12 Ba, and corners with 6 Ba (Ba–Se/Te–Ba 180°).", "The relaxed crystal is itself among the listed phases, one from OQMD.", "No moments survive from a start with parallel spins.", "The band gap is indirect, from Γ to M. The least direct gap lies at M."]}, "run_times": {"relaxation_and_ground_state": ["The learned potential PET-MAD, first guess at the structure, which DFT may not use (6 atoms): 12 s on 4 vCPUs (AMD EPYC).", "r²SCAN+rVV10 single point, 2 runs (6 atoms): 7 s (36 k-points) and 11 s (50 k-points, spin-polarised) on 4 vCPUs (AMD EPYC).", "r²SCAN+rVV10 relaxation (6 atoms, 50 k-points, 5 steps): 10 s on 4 vCPUs (AMD EPYC).", "r²SCAN+rVV10 relaxation (6 atoms, 243 k-points, 3 steps): 7 s on 16 vCPUs (AMD EPYC).", "r²SCAN+rVV10 single point with band energies, 2 runs (6 atoms, 50 k-points): 7 s (bands at 20 k-points) and 13 s (bands at 52 k-points) on 4 vCPUs (AMD EPYC).", "r²SCAN+rVV10+SOC single point with band energies (6 atoms, 36 k-points, bands at 9 k-points): 15 s on 4 vCPUs (AMD EPYC).", "r²SCAN+rVV10+SOC single point with band energies (6 atoms, 36 k-points, with a search for the band edges over many further k-points): 9 s on 16 vCPUs (AMD EPYC).", "Together these used 9.3 vCPU-minutes."]}}